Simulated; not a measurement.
{"formula": "CrFe2Rh2", "space_group": "C2/c", "property": "relaxed structure and formation energy", "method": {"name": "r²SCAN", "program": "dft", "known_error": "On magnetic metals in our tests, it missed measured formation enthalpies by 0.08 eV per atom and volumes by 2% on average. Its competing phases and elements may have used any of our builds. Put on one zero, their energies agreed within 0.13 meV per atom in nine of ten, but about one magnetic run in fifty ended in another state."}, "notes": ["A learned potential took the relaxation's first steps, and DFT finished it. No distortion of lower symmetry was looked for, except any that an order of spins or orbitals brings, so the crystal may be unstable against one.", "The hull is built from a list of measured and predicted phases of these elements, in the same method. Most of those were relaxed by a learned potential and then loosely by DFT, which in a few left the potential's cell as it was.", "In our tests the cohesive energies of 22 transition metals missed by 0.4 eV per atom on average, and a compound carries its elements' errors in proportion.", "The states at the Fermi level are averaged over about 0.1 eV.", "The formation energy is relative to antiferromagnetic bcc Cr, ferromagnetic bcc Fe and fcc Rh.", "Our list of phases has no other structure of this formula, so none was compared.", "r²SCAN puts the magnetic metals Cr, Fe and Co too low in energy beside many of their compounds, so one that has been made can seem unstable, most of all where that element is among its competing phases. In our tests, the formation energies of CoSb, Co₂P, Zr₂Co, HfCo₂, FeGe, FeSi and Cr₃Si lay about 0.1 to 0.2 eV per atom above measured ones, but those of Pt's alloys with Cr or Fe (CrPt₃, FePt, FePt₃ and Fe₃Pt) lay about as far below.", "r²SCAN can give a metal moments that are too large, or that the real one lacks, and can choose the wrong order."], "values": {"formation_energy_eV_per_atom": -0.078, "energy_above_hull_meV_per_atom": 111, "cohesive_energy_eV_per_atom": 4.82, "band_gap_eV": 0.0, "states_at_fermi_level_per_eV_per_atom": 0.65, "unenhanced_sommerfeld_coefficient_mJ_per_K2_per_mol_of_atoms": 1.53, "density_g_per_cm3": 9.3, "volume_Å3_per_atom": 13.2, "magnetic_order": "ferrimagnetic", "kind_of_order_is_decided_in_this_method": true, "net_moment_μB_per_formula_unit": 3.75, "dimensions_of_bonding": 3, "is_polar": false, "nearest_neighbours_Å": {"Fe–Fe": 2.59, "Cr–Rh": 2.6}, "neighbours": {"Cr": "6 Rh (2 at 2.60, 2 at 2.63 and 2 at 2.66 Å) and 6 Fe (2 at 2.64, 2 at 2.69 and 2 at 2.73 Å) [anticuboctahedron]", "Fe": "3 Fe (1 at 2.59, 1 at 2.62 and 1 at 2.68 Å), 6 Rh at 2.60 to 2.69 Å and 3 Cr (1 at 2.64, 1 at 2.69 and 1 at 2.73 Å) [anticuboctahedron]", "Rh": "3 Cr (1 at 2.60, 1 at 2.63 and 1 at 2.66 Å), 6 Fe at 2.60 to 2.69 Å and 3 Rh (2 at 2.69 and 1 at 2.74 Å) [anticuboctahedron]"}, "shortest_distances_of_other_pairs_Å": {"Cr–Cr": 3.79}, "lowest_mixture_of_other_formulas": [{"formula": "FeRh", "space_group": "Pm-3m", "share_of_atoms": 0.8, "formation_energy_eV_per_atom": -0.235, "structure_is_from": "the Materials Project"}, {"formula": "Cr", "share_of_atoms": 0.2}], "energy_above_that_mixture_meV_per_atom": 111}, "structure": {"cell": {"a": 8.904, "b": 4.655, "c": 6.907, "beta": 112.8}, "sites": [["Cr", "4e", 0, 0.1667, 0.25], ["Fe", "8f", 0.1028, 0.3439, 0.9516], ["Rh", "8f", 0.1945, 0.1628, 0.6501]], "relaxed_in": "r²SCAN", "before_relaxation": {"source": "a calculated one from the Alexandria database", "space_group": "C2/c", "cell": {"a": 8.86, "b": 4.628, "c": 6.796, "beta": 111.46}, "sites": [["Cr", "4e", 0, 0.1773, 0.25], ["Fe", "8f", 0.0991, 0.3439, 0.9508], ["Rh", "8f", 0.1942, 0.1596, 0.6498]]}}, "run_times": {"relaxation_and_ground_state": ["The learned potential PET-OMat, first guess at the structure, which DFT may not use (10 atoms): 10 s on 4 vCPUs (AMD EPYC).", "r²SCAN single point, 2 runs (10 atoms): 15 s (72 k-points, spin-polarised) and 16 s (240 k-points, light settings) on 4 vCPUs (AMD EPYC).", "r²SCAN single point, 23 runs (spin-polarised): from 9 s (10 atoms, 240 k-points, light settings) to 43 s (20 atoms, 378 k-points) on 16 vCPUs (AMD EPYC), summing to 6.4 min.", "r²SCAN relaxation (10 atoms, 320 k-points, spin-polarised, 11 steps): 3.7 min on 16 vCPUs (AMD EPYC).", "r²SCAN relaxation, 2 runs (20 atoms, 168 k-points, spin-polarised): 46 s (7 steps) and 74 s (11 steps) on 16 vCPUs (AMD EPYC).", "r²SCAN single point with band energies (10 atoms, 756 k-points, bands at 444 k-points, spin-polarised): 51 s on 16 vCPUs (AMD EPYC).", "Together these used 3.5 vCPU-hours."]}}